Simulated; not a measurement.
{"property": "core-level binding energies and their shifts (XPS)", "surface": "bare Cu(100)", "species": "MoO2Cl2 (dichlorodioxomolybdenum), adsorbed whole. Its Mo is bonded to 1 Cu of the surface; 1 of its Cl is bonded to 2 Cu of the surface; 1 of its O is bonded to 1 Cu of the surface; 1 of its O is bonded to 2 Cu of the surface.", "structure_from": "r²SCAN+rVV10 in our DFT code relaxed it, after a search with a learned potential. It's the lowest structure found in which the adsorbate stays whole, but the search also met a lower product of a reaction. In that functional it lies at -2.10 eV from the clean slab and the free adsorbate.", "series": ["Core levels after adsorption of compounds of Mo on bare Cu(100), changing the ligands", "Core levels after adsorption of MoO2Cl2 on bare Cu, changing the face"], "slab": "The slab was cut from the bulk crystal, with 4 atomic layers. The lowest 2 are held at the bulk's places. Here its cell has 64 Cu, Mo, 2 O and 2 Cl in all, on 1.01 nm², which makes 0.99 of the added species per nm².", "definition": "A binding energy is the energy that takes one electron out of that atom's core shell, with the other electrons relaxed and the nuclei held, as in the main line of an X-ray photoelectron spectrum (XPS). It counts from the Fermi level. For a shift from a gas, the clean face's work function is added. A shift is this line less the other, so that a positive one is a higher binding energy. Its initial-state part is the change in the depth of the shell's Kohn–Sham level without a hole, and its final-state part is the rest, which is negative where the hole is better screened. Satellites, multiplets and vibrations are left out.", "method": "Plane-wave PAW DFT in VASP 6.6.1, in r²SCAN, RPBE and PBEsol, all on that one structure, with a cutoff of 450 eV, real-space projectors, Gaussian smearing of 0.15 eV, a shifted 4×4 mesh, and the Coulomb kernel cut off across the vacuum. The PAW files are Cu, Mo_sv, O and Cl_GW. Each energy is the difference of two self-consistent total energies, with and without the hole (ΔSCF). The hole is spherical and has no spin, and the rest of the core is frozen. The runs have no spin. The electron goes to the Fermi level. Our own classical correction, for a charge and its mirror image with the calculated dipole, takes out the repulsion of the hole's periodic images. Charges are Bader's, from critic2, and count the hole's own. They're only a rough guide to a shift, since a hole makes its atom's basin swell, and the border between two atoms of one element moves easily. So a species' gain of Bader electrons overstates what the hole draws from the slab, most of all where its atom is bonded to the surface. A bond here is a distance within about 0.4 Å of the sum of two covalent radii.", "scale": "The calculation gives only differences, so each functional is made to match one measured line of each element, which no shift depends on: Mo 3d5/2 at 227.9 eV from the Fermi level in molybdenum (as given by the X-Ray Data Booklet); Cl 2p3/2 at 207.39 eV in HCl gas (as given by Beach, 1985); O 1s at 539.9 eV in H2O gas (as given by Ozaki et al., 2016); Cu 2p3/2 at 932.7 eV from the Fermi level in copper (as given by the X-Ray Data Booklet).", "known_errors": "Our lab check was on faces of metals, clean and with atoms or small molecules. r²SCAN missed 19 measured shifts of the substrate's own top atoms by 0.07 eV on average, or 20% of their mean size (RPBE by 0.06 eV and PBEsol by 0.06 eV), and by 0.1 at most, and had the right sign in 15 of the 15 of 0.2 eV or more. It missed 34 binding energies by 0.20 eV on average, or 0.05% (RPBE by 0.26 eV and PBEsol by 0.27 eV), and by 0.7 at most. In a change of those from one species or surface to another it missed by 0.29 eV, or 23% of the changes' mean size. That met our own marks. It had no case like this one, with such a species on this sort of substrate, so these values' errors may be larger. A transition metal's own line in a compound is less sure: r²SCAN missed 6 measured shifts of Ti, Cr, Fe and Co between gases by 0.45 eV on average, or 18% (HSE06 by 0.30 eV). The scale of Mo is set in a metallic crystal, and carries over to other materials less well. On such scales r²SCAN's binding energies of gases were off from measurements by -0.1 to +0.1 eV for Sn, -1.2 to -0.3 eV for Ti, -1.1 to -0.3 eV for Cr, +0.3 to +0.4 eV for Fe and +0.2 to +0.9 eV for Co (at most 0.3%), and no other element was tested. A distance between such a line and another element's has that error too, and shifts between like compounds should be surer. On the molecules by which we chose the PAW files, r²SCAN's shifts differed on average from those of all-electron PySCF, whose whole core relaxes, by 0.17 eV for Mo (3%; 4 molecules; 0.04 eV in the final-state part alone), 0.09 eV for Cl (3%; 7 molecules; 0.03 eV in the final-state part alone), 0.03 eV for O (2%; 8 molecules; 0.05 eV in the final-state part alone) and 0.09 eV for Cu (16%; 3 molecules; 0.10 eV in the final-state part alone). In tests on Al, Cu or Ru, a line moved by 0.02 eV on average and 0.07 at most with the holes twice as far apart, at the same coverage (6 holes, in PBEsol); by 0.01 eV on average and 0.02 at most with a finer k-mesh (6 holes, in PBEsol); by 0.04 eV on average and 0.14 at most with a cutoff of 600 eV and exact projectors (6 holes, in r²SCAN). At the top of a tall species the holes' distance moved one by 0.11 eV. No thicker slab of a metal was tested. No shift of a surface species from a free molecule was checked against measurements, and such a one also has the error of the face's vacuum level. The lines are for this coverage, and include the field of the species in the other cells. In three PBEsol tests outside metals, a quarter of the coverage moved a line by 0.14 to 0.37 eV, or 14 to 27% of the species' change to the vacuum level. A line also depends on its structure: bonds 0.02 Å shorter moved one molecule's Hf 4f by 0.22 eV.", "substrate": {"about": "Its own lines are of a hole in a supercell of 64 atoms of the bulk crystal, at the slab's calculated lattice. The scales' crystals have lattices of their own, so even a pure metal's line can differ a little from the one that sets its scale.", "binding_energy_eV": {"Cu 2p3/2": {"r²SCAN": 932.8, "RPBE": 932.81, "PBEsol": 932.81}}, "clean_face's_work_function_eV": {"r²SCAN": 4.59, "RPBE": 4.37, "PBEsol": 4.68}, "work_function_with_the_species_in_r²SCAN_eV": 5.12}, "lines": [{"line": "Mo 3d5/2", "atom": "Mo1", "which_is": "Mo in MoO2Cl2, bonded to 2 O and 2 Cl, and to Cu of the surface", "atoms_like_it_with_itself": 1, "bond_lengths_ang": {"O": [1.73, 1.78], "Cl": [2.27, 2.64], "surface Cu": [2.55]}, "height_over_the_clean_face's_outermost_heavy_atom_ang": 2.2, "binding_energy_eV": {"r²SCAN": 229.68, "RPBE": 229.51, "PBEsol": 229.49}, "shifts": [{"from": "free MoO2Cl2's Mo bonded to 2 O and 2 Cl", "eV": {"r²SCAN": -5.34, "RPBE": -5.27, "PBEsol": -4.97}, "initial-state_part_in_r²SCAN_eV": -1.27, "final-state_part_in_r²SCAN_eV": -4.07}], "in_r²SCAN": {"bader_charge_without_and_with_the_hole_e": [1.95, 1.52], "species'_gain_of_bader_electrons_with_the_hole": 1.16, "correction_for_the_hole's_images_already_included_eV": 0.0}}, {"line": "Cl 2p3/2", "atom": "Cl2", "which_is": "Cl in MoO2Cl2, bonded to Mo, and to 2 Cu of the surface", "atoms_like_it_with_itself": 1, "bond_lengths_ang": {"Mo": [2.64], "surface Cu": [2.33, 2.48]}, "height_over_the_clean_face's_outermost_heavy_atom_ang": 2.1, "binding_energy_eV": {"r²SCAN": 198.41, "RPBE": 198.45, "PBEsol": 198.47}, "shifts": [{"from": "free MoO2Cl2's Cl bonded to Mo", "eV": {"r²SCAN": -3.55, "RPBE": -3.6, "PBEsol": -3.41}, "initial-state_part_in_r²SCAN_eV": -0.71, "final-state_part_in_r²SCAN_eV": -2.84}], "in_r²SCAN": {"bader_charge_without_and_with_the_hole_e": [-0.58, -0.04], "species'_gain_of_bader_electrons_with_the_hole": 0.61, "correction_for_the_hole's_images_already_included_eV": -0.01}}, {"line": "O 1s", "atom": "O3", "which_is": "O in MoO2Cl2, bonded to Mo, and to 2 Cu of the surface", "atoms_like_it_with_itself": 1, "bond_lengths_ang": {"Mo": [1.78], "surface Cu": [2.05, 2.09]}, "height_over_the_clean_face's_outermost_heavy_atom_ang": 1.7, "binding_energy_eV": {"r²SCAN": 530.52, "RPBE": 530.54, "PBEsol": 530.74}, "shifts": [{"from": "free MoO2Cl2's O bonded to Mo", "eV": {"r²SCAN": -3.29, "RPBE": -3.33, "PBEsol": -3.04}, "initial-state_part_in_r²SCAN_eV": -0.22, "final-state_part_in_r²SCAN_eV": -3.07}], "in_r²SCAN": {"bader_charge_without_and_with_the_hole_e": [-0.97, -0.7], "species'_gain_of_bader_electrons_with_the_hole": 0.84, "correction_for_the_hole's_images_already_included_eV": 0.0}}, {"line": "O 1s", "atom": "O4", "which_is": "O in MoO2Cl2, bonded to Mo, and to Cu of the surface", "atoms_like_it_with_itself": 1, "bond_lengths_ang": {"Mo": [1.73], "surface Cu": [1.99]}, "height_over_the_clean_face's_outermost_heavy_atom_ang": 2.1, "binding_energy_eV": {"r²SCAN": 530.36, "RPBE": 530.39, "PBEsol": 530.56}, "shifts": [{"from": "free MoO2Cl2's O bonded to Mo", "eV": {"r²SCAN": -3.44, "RPBE": -3.49, "PBEsol": -3.23}, "initial-state_part_in_r²SCAN_eV": -0.34, "final-state_part_in_r²SCAN_eV": -3.1}], "in_r²SCAN": {"bader_charge_without_and_with_the_hole_e": [-0.88, -0.64], "species'_gain_of_bader_electrons_with_the_hole": 0.89, "correction_for_the_hole's_images_already_included_eV": 0.0}}, {"line": "Cl 2p3/2", "atom": "Cl5", "which_is": "Cl in MoO2Cl2, bonded to Mo", "atoms_like_it_with_itself": 1, "bond_lengths_ang": {"Mo": [2.27]}, "height_over_the_clean_face's_outermost_heavy_atom_ang": 4.2, "doubt": "The hole draws much of an electron from the slab, although it lies over 4 Å above the surface. That state may be weak in a spectrum, whose main line would then lie higher.", "binding_energy_eV": {"r²SCAN": 198.44, "RPBE": 198.5, "PBEsol": 198.49}, "shifts": [{"from": "free MoO2Cl2's Cl bonded to Mo", "eV": {"r²SCAN": -3.52, "RPBE": -3.56, "PBEsol": -3.39}, "initial-state_part_in_r²SCAN_eV": -1.15, "final-state_part_in_r²SCAN_eV": -2.37}], "in_r²SCAN": {"bader_charge_without_and_with_the_hole_e": [-0.5, 0.03], "species'_gain_of_bader_electrons_with_the_hole": 0.78, "correction_for_the_hole's_images_already_included_eV": -0.11}}, {"line": "Cu 2p3/2", "atom": "Cu6", "which_is": "surface Cu bonded to 8 Cu, and to Cl and Mo of the species", "atoms_like_it_with_itself": 1, "bond_lengths_ang": {"Cu": "2.47 to 2.67", "species Cl": [2.48], "species Mo": [2.55]}, "height_over_the_clean_face's_outermost_heavy_atom_ang": 0.0, "binding_energy_eV": {"r²SCAN": 932.75, "RPBE": 932.75, "PBEsol": 932.76}, "shifts": [{"from": "the substrate's own line", "eV": {"r²SCAN": -0.05, "RPBE": -0.06, "PBEsol": -0.05}, "initial-state_part_in_r²SCAN_eV": 0.0, "final-state_part_in_r²SCAN_eV": -0.05}], "in_r²SCAN": {"bader_charge_without_and_with_the_hole_e": [0.01, 0.51], "correction_for_the_hole's_images_already_included_eV": 0.0}}, {"line": "Cu 2p3/2", "atom": "Cu7", "which_is": "surface Cu bonded to 8 Cu, and to Cl of the species", "atoms_like_it_with_itself": 1, "bond_lengths_ang": {"Cu": "2.47 to 2.59", "species Cl": [2.33]}, "height_over_the_clean_face's_outermost_heavy_atom_ang": 0.1, "binding_energy_eV": {"r²SCAN": 932.49, "RPBE": 932.49, "PBEsol": 932.5}, "shifts": [{"from": "the substrate's own line", "eV": {"r²SCAN": -0.31, "RPBE": -0.32, "PBEsol": -0.31}, "initial-state_part_in_r²SCAN_eV": -0.5, "final-state_part_in_r²SCAN_eV": 0.19}], "in_r²SCAN": {"bader_charge_without_and_with_the_hole_e": [0.15, 0.64], "correction_for_the_hole's_images_already_included_eV": 0.0}}, {"line": "Cu 2p3/2", "atom": "Cu8", "which_is": "surface Cu bonded to 8 Cu, and to O of the species", "atoms_like_it_with_itself": 3, "bond_lengths_ang": {"Cu": "2.49 to 2.61", "species O": [2.09]}, "height_over_the_clean_face's_outermost_heavy_atom_ang": 0.1, "binding_energy_eV": {"r²SCAN": 932.52, "RPBE": 932.53, "PBEsol": 932.53}, "shifts": [{"from": "the substrate's own line", "eV": {"r²SCAN": -0.28, "RPBE": -0.28, "PBEsol": -0.28}, "initial-state_part_in_r²SCAN_eV": -0.37, "final-state_part_in_r²SCAN_eV": 0.09}], "in_r²SCAN": {"bader_charge_without_and_with_the_hole_e": [0.15, 0.63], "range_of_the_like_atoms'_initial-state_shifts_from_this_one_eV": [-0.14, 0.17], "correction_for_the_hole's_images_already_included_eV": 0.0}}], "agreement_of_the_functionals": {"shifts_whose_sign_they_agree_on": 7, "shifts_whose_sign_they_disagree_on": 0, "other_shifts_within_0.1_eV_of_zero_in_one_or_more": 1, "their_mean_span": "0.16 eV, or 7% of the shifts' mean size"}, "clean_face's_top_atoms'_binding_energies_in_r²SCAN_eV": ["Cu bonded to 8 Cu, 0.0 Å deep: 932.43", "Cu bonded to 12 Cu, 1.7 Å deep: 932.76"], "structure": {"about": "In Å, with z along the outward normal. The atoms with lines are numbered, and the rest of the species and the slab's nearest atoms follow.", "cell_ang": [[10.07, 0.0, 0.0], [0.0, 10.07, 0.0], [0.0, 0.0, 20.0]], "atoms": ["Mo1 0.00 0.00 0.00", "Cl2 -1.24 2.33 -0.08", "O3 0.29 -1.70 -0.47", "O4 1.54 0.80 -0.07", "Cl5 -1.06 -0.17 2.00", "Cu6 -1.10 0.91 -2.11", "Cu7 -1.01 3.50 -2.08", "Cu8 -1.06 -1.59 -2.06", "Cu 1.57 0.98 -2.06", "Cu 1.54 -1.66 -2.08", "Cu -2.27 -0.33 -3.90", "Cu -1.03 5.96 -2.19", "Cu -3.58 0.91 -2.19", "Cu -2.27 2.19 -3.90", "Cu -3.55 -1.58 -2.17", "Cu 0.22 4.69 -3.90", "Cu -2.28 4.69 -3.89", "Cu -2.27 -2.83 -3.88", "Cu 0.25 -0.31 -3.85", "Cu 0.23 2.18 -3.87", "Cu 1.53 3.49 -2.18", "Cu -3.57 3.45 -2.17", "Cu 0.23 -2.83 -3.90", "Cu 1.50 5.93 -2.19", "Cu -6.02 0.93 -2.18", "Cu -3.54 5.97 -2.16", "Cu -1.02 0.93 -5.69"]}, "run_times": ["the ground state of a slab in VASP, in PBEsol and then RPBE and then r²SCAN (69 atoms): 1,569 s on 16 vCPUs (AMD EPYC).", "a core hole of a slab in VASP, in PBEsol and then RPBE and then r²SCAN, 8 runs (69 atoms): 1,557 to 3,330 s each on 16 vCPUs (AMD EPYC)."]}